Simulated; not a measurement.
{"formula": "AgCd2InS4", "space_group": "I-42m", "property": "point defect", "of": {"defect": "Y on Cd's site"}, "method": {"name": "HSE06 supercell at one k-point, with the atoms held where r²SCAN+rVV10 left them after a search in PBEsol, and corrected for its size", "program": "VASP 6.6.1, with our DFT code for the band gap and the permittivities, and pydefect 0.10.1 for the correction", "known_error": "Twenty donors' levels were 0.13 eV from measured ones on average, but the eight deeper than 0.1 eV were 0.3 off and the worst 1.2."}, "notes": ["Charges from +1 to −1 were calculated, in a supercell of 48 atoms whose images lie 10.9 Å apart. There, at one mean-value k-point, away from Γ, VASP relaxed eight defect structures with PBEsol, and then, with r²SCAN+rVV10, the best at each charge that the defect held. A relaxation stops, often at its first step in the second functional, once it is predicted to gain under 4 meV more in the first or 8 meV in the second, and that gain is counted. One that runs out of steps may have up to 50 meV left. The size correction (after Kumagai and Oba) uses a static permittivity of 9.1 to 9.3 by axis.", "Only the nearest neighbours are listed, so longer bonds may be left out.", "A shallow level's depth isn't the hybrid's own, since the model takes its mass and permittivity from the study in r²SCAN.", "The remaining notes are on the crystal's structure and ground state.", "r²SCAN+rVV10 puts Cu's and Ag's filled d levels too high, so such a compound's gap is typically 0.6 to 1.1 eV too narrow, and can close."], "caution": "Some of these results are doubtful; see the notes after them.", "values": {"host_band_gap_eV": 1.76, "stable_charges": [1, 0], "transition_levels": [{"charges": "+1/0", "above_valence_band_eV": 1.74, "below_conduction_band_eV": 0.03, "kind": "shallow donor"}]}, "structure": {"cell": {"a": 5.864, "c": 11.463}, "sites": [["Ag", "2a", 0, 0, 0], ["Cd", "4d", 0, 0.5, 0.25], ["In", "2b", 0, 0, 0.5], ["S", "8i", 0.2444, 0.2444, 0.377]], "relaxed_in": "r²SCAN+rVV10", "starting_structure": "a calculated one from the Alexandria database"}, "ground_state": {"method": "r²SCAN+rVV10", "program": "our DFT code", "energy_above_hull_meV_per_atom": 5, "magnetic_order": "none"}, "notes_on_the_results": {"notes": ["VASP then ran HSE06 on two of the defect's structures and on the perfect cell, with the atoms held. Those are the states that were stable in r²SCAN or might become so, and the hybrid hasn't tested any other charge. The valence-band top is the perfect cell's highest level, moved by r²SCAN's step from its k-point to the true top, and the gap of 1.8 eV is HSE06's by our DFT code.", "As the Fermi level rises through the gap, the defect's charge goes from +1 to 0. (+1/0) is shallow: no deeper state of its electron was found, and a hydrogen-like model with a calculated band mass of 0.16 free-electron masses binds it by roughly 0.025 eV. No negative state was found to be stable in the gap.", "Counting from the valence-band top, the study from r²SCAN+rVV10's energies, in the same gap, has (+1/0) shallow, about 0.025 eV from the conduction-band bottom by a hydrogen-like model.", "At a charge of +1, it has 4 S at 2.60 Å, where Cd had 4 S at 2.53 Å.", "In HSE06 some of the charge is in a band at a charge of 0, so that state is left out.", "At a charge of −1 the extra electrons spread widely from each of the search's usual starting structures that settled in PBEsol, whose conduction band lies too low. So three distorted starting structures were relaxed again at a k-point where that band lies 0.65 eV higher. The lowest structure that kept those electrons localised was relaxed in r²SCAN+rVV10 at the usual k-point, and kept them there too.", "These further numbers aren't settled. A state at a charge of 0 isn't counted, since some of the charge is in a band. If it is counted, then by HSE06's own states, at +1 and 0, (+1/0) lies 0.66 eV inside the conduction band. The energy of so spread an electron depends on the cell. At its one k-point, the perfect crystal's lowest empty level lies 0.95 eV above the conduction-band bottom, and the electron gains up to 0.11 eV by exchange with itself."]}, "run_times": {"this_property": ["Our DFT code, r²SCAN single point, 2 runs (8 atoms): 9 s (75 k-points) and 10 s (200 k-points) on 4 vCPUs (AMD EPYC).", "Our DFT code, r²SCAN single point with band energies, 3 runs (8 atoms): from 7 s (75 k-points, bands at 3 k-points) to 15 s (75 k-points, bands at 49 k-points) on 4 vCPUs (AMD EPYC), summing to 32 s.", "Our DFT code, HSE06 single point (8 atoms, 75 k-points): 25 s on 16 vCPUs (AMD EPYC).", "Our DFT code, r²SCAN DFPT Γ-point phonons, permittivity and Born charges with their ground state (8 atoms, 147 k-points, 8×8×8 k-mesh for the density and further k-points of its own for the field's response): 71 s on 16 vCPUs (AMD EPYC).", "pydefect, finite-size charge corrections, 11 runs: 2 to 3 s each on 4 vCPUs, summing to 26 s.", "Its runs, timed or not, include those on the perfect crystal, and the semilocal search for the defect's structures."]}}